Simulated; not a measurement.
{"formula": "CsLuFeS3", "space_group": "Cmcm", "property": "effective masses", "method": {"name": "r²SCAN+rVV10 without spin–orbit coupling or phonons, as the bare bands' conductivity masses, averaged over each edge's carriers at 300 K", "program": "The DFT code and BoltzTraP2 26.3.1", "known_error": "We have no test on magnets, whose masses depend strongly on the functional."}, "notes": ["A carrier's mass is the harmonic mean over directions.", "The distance to the next band is the least at one k-point, among the states within 0.1 eV of the edge.", "The moments are held in their order, which a real crystal may have lost at 300 K. Another order, even of nearly the same energy, can halve or double a heavy mass.", "Values are capped at 50 mₑ. A heavier mass is only rough, and the interpolation's noise can make it far too light.", "The remaining notes are on the crystal's structure and ground state.", "r²SCAN's large moments can open a gap in a chalcogenide or pnictide of Fe, Co or Ni that is really a metal, as FeSe is, though a real gap may also be over twice as wide.", "r²SCAN+rVV10 can choose the wrong magnetic order, or give one to a crystal that really has none.", "r²SCAN puts the magnetic metals Cr, Fe and Co too low in energy beside many of their compounds, so this crystal's energy above the hull may be too high."], "caution": "Some of these results are doubtful; see the notes after them.", "structure": {"cell": {"a": 3.919, "b": 15.396, "c": 10.202}, "sites": [["Cs", "4c", 0, 0.2589, 0.25], ["Lu", "4a", 0, 0, 0], ["Fe", "4c", 0, 0.531, 0.25], ["S", "4c", 0, 0.9462, 0.25], ["S", "8f", 0, 0.3878, 0.5605]], "relaxed_in": "r²SCAN+rVV10", "starting_structure": "a calculated one from the Open Quantum Materials Database"}, "values": {"electron_mass_mₑ": 3.0, "electron_masses_by_direction_mₑ": {"along a": 1.4, "along c": 4.7, "along b": 18}, "electron_density_of_states_mass_mₑ": 3.1, "effective_density_of_conduction_states_at_300_K_per_cm3": 1.3e+20, "distance_to_the_next_conduction_band_of_its_spin_eV": 0.0, "hole_mass_mₑ": 1.0, "hole_masses_by_direction_mₑ": {"along a": 0.64, "along c": 0.74, "along b": "over 50"}, "hole_density_of_states_mass_mₑ": 2.0, "effective_density_of_valence_states_at_300_K_per_cm3": 6.9e+19, "distance_to_the_next_valence_band_of_its_spin_eV": 0.52}, "ground_state": {"method": "r²SCAN+rVV10", "program": "dft", "energy_above_hull_meV_per_atom": 25, "magnetic_order": "antiferromagnetic"}, "notes_on_the_results": {"notes": ["Holes: 0.64 mₑ along a, 0.74 along c and 160 along b, with a harmonic mean of 1.03. Their density-of-states mass, with all bands and valleys, is 1.97 mₑ. At the edge's own wavevector, the next band of its spin lies 0.70 eV lower. Among the states within 0.1 eV of the edge, that vertical distance falls to about 0.52 eV.", "The gap of these bands, 0.24 eV, is well under HSE06's, 2.03, but HSE06 can overstate the gaps of such compounds, so either may be the nearer.", "The real crystal may be a metal, without these band edges.", "The magnetic cell is twice as large as the crystal's primitive cell. That folds the bands, so the next band can be the same one, brought from another wavevector."]}, "run_times": {"this_property": ["r²SCAN+rVV10 single point with band energies, 5 runs (24 atoms, 60 k-points, spin-polarised): from 71 s (bands at 33 k-points) to 4.0 min (bands at 261 k-points) on 16 vCPUs, summing to 12 min.", "BoltzTraP2, band interpolation and Boltzmann transport (24 atoms, 12 bands, 477 irreducible k-points): 4 s on 4 vCPUs (AMD EPYC).", "Together these used 3.2 vCPU-hours."]}}